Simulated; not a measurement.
{"formula": "La2Si2O7", "space_group": "P-1", "property": "a calculation that gave no result", "of": {"calculation": "a core-hole calculation", "settings": {"element": "La"}}, "method": {"name": "a core-hole calculation in r²SCAN, for the crystal as relaxed in r²SCAN", "program": "VASP 6.6.1"}, "notes": ["The remaining notes are on the crystal's structure and ground state.", "The gap in r²SCAN is typically 20 to 30% too narrow, by our tests."], "structure": {"cell": {"a": 6.82, "b": 6.875, "c": 12.517, "alpha": 82.84, "beta": 88.3, "gamma": 88.88}, "sites": [["La", "2i", 0.0809, 0.3337, 0.1558], ["La", "2i", 0.2377, 0.7152, 0.3517], ["La", "2i", 0.3226, 0.2631, 0.8615], ["La", "2i", 0.3692, 0.8671, 0.6394], ["Si", "2i", 0.1625, 0.8141, 0.0885], ["Si", "2i", 0.1634, 0.1942, 0.4118], ["Si", "2i", 0.2268, 0.3956, 0.6068], ["Si", "2i", 0.4302, 0.7844, 0.8962], ["O", "2i", 0.0037, 0.3266, 0.9517], ["O", "2i", 0.0182, 0.8663, 0.6546], ["O", "2i", 0.0608, 0.9817, 0.1499], ["O", "2i", 0.0766, 0.4155, 0.7086], ["O", "2i", 0.0926, 0.2832, 0.5242], ["O", "2i", 0.2937, 0.6384, 0.8385], ["O", "2i", 0.2974, 0.3521, 0.3363], ["O", "2i", 0.2995, 0.9035, 0.9827], ["O", "2i", 0.3035, 0.5971, 0.5423], ["O", "2i", 0.3085, 0.67, 0.1655], ["O", "2i", 0.3072, 0.0053, 0.447], ["O", "2i", 0.3804, 0.3151, 0.045], ["O", "2i", 0.4026, 0.2505, 0.6531], ["O", "2i", 0.4886, 0.9621, 0.8039]], "relaxed_in": "r²SCAN", "starting_structure": "a measured one from the Crystallography Open Database"}, "ground_state": {"method": "r²SCAN", "program": "our DFT code", "energy_above_hull_meV_per_atom": 0, "magnetic_order": "none"}, "notes_on_the_results": {"notes": ["The electrons did not reach self-consistency."]}, "run_times": {"this_calculation": ["VASP, r²SCAN ground state with its core levels (44 atoms, 72 k-points): 54 min on 16 vCPUs (Intel Xeon).", "VASP, r²SCAN ΔSCF core-level binding energy from a ground state and a core-hole run (88 atoms, 4 k-points): 2.0 h on 16 vCPUs (AMD EPYC).", "VASP, r²SCAN ΔSCF core-level binding energy from a ground state and a core-hole run, with its SCF unconverged (88 atoms, 4 k-points): 2.2 h on 16 vCPUs (AMD EPYC).", "Together these used 82 vCPU-hours."]}}